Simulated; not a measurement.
{"formula": "C11H19NO6", "space_group": "P-1", "property": "orbital make-up of the electronic states", "method": {"name": "r²SCAN+rVV10, with Löwdin's projections of the states", "program": "our DFT code", "known_error": "In our tests on 61 crystals, our DFT code and VASP agreed within 0.05 eV on a centre and 1 point on a share nine times in ten, but another choice of orbitals often changes a share by 10 to 60% of itself, and typically moves a centre by 0.1 eV, or by 0.3 for an early metal's d and 0.7 for a metal's p."}, "notes": ["Our DFT code projects the states on free atoms' orbitals, made orthogonal by Löwdin's method, and our own script averages over energy, so counts and shares are approximate.", "A shell's centre is the mean energy of the middle 80% of its filled states, over all its element's atoms, and its marks are the means around their 10% and 90% points. Its count includes its share of the bonds, so a formally empty shell has one too.", "What a shell has below the lowest energy that is counted, as in the 2s bands of N, O and F, is left out, so its count can be short.", "Energies are from the valence-band top, and states are counted down to −12 eV. A shell may have gaps between its marks, so its centre is a mean and needn't be a level. Weight in a distant band can pull a mark far out, and the centre too.", "The shares of the highest filled and the lowest empty state are means over any states that are degenerate with them. Those within 0.3 eV can differ, since a flatter band nearby can outweigh that state.", "The rest of the states lies in shells that aren't named, such as most elements' outer s, or in no orbital, as between the atoms.", "The remaining notes are on the crystal's structure and ground state.", "In a crystal of molecules, the gap in r²SCAN+rVV10 was typically 35 to 45% narrower than by G₀W₀ in our tests."], "values": {"filled_shells": {"C 2p": {"electrons_per_atom": 2.7, "centre_eV": -4.41, "lower_mark_eV": -8.6, "upper_mark_eV": -1.7}, "H 1s": {"electrons_per_atom": 0.6, "centre_eV": -5.0, "lower_mark_eV": -9.8, "upper_mark_eV": -1.9}, "O 2p": {"electrons_per_atom": 4.7, "centre_eV": -3.21, "lower_mark_eV": -7.7, "upper_mark_eV": -0.3}, "N 2p": {"electrons_per_atom": 3.9, "centre_eV": -6.82, "lower_mark_eV": -9.0, "upper_mark_eV": -3.4}}, "shares_within_0.3_eV_of_the_valence_band_top_percent": {"O 2p": 79, "C 2p": 15, "H 1s": 2, "N 2p": 1, "the rest": 3}, "shares_within_0.3_eV_of_the_conduction_band_bottom_percent": {"C 2p": 55, "O 2p": 32, "H 1s": 5, "the rest": 7}, "shares_of_the_highest_filled_state_percent": {"O 2p": 75, "C 2p": 19, "H 1s": 2, "N 2p": 1, "the rest": 3}, "shares_of_the_lowest_empty_state_percent": {"C 2p": 54, "O 2p": 32, "H 1s": 6, "the rest": 8}}, "structure": {"cell": {"a": 7.445, "b": 8.403, "c": 9.484, "alpha": 91.47, "beta": 94.13, "gamma": 96.94}, "sites": [["C", "2i", 0.1241, 0.1499, 0.3057], ["C", "2i", 0.1764, 0.3253, 0.8063], ["C", "2i", 0.2004, 0.0111, 0.3772], ["C", "2i", 0.213, 0.1531, 0.8221], ["C", "2i", 0.2224, 0.6006, 0.9253], ["C", "2i", 0.2275, 0.5732, 0.6638], ["C", "2i", 0.2515, 0.4254, 0.9398], ["C", "2i", 0.253, 0.3949, 0.6731], ["C", "2i", 0.2808, 0.7013, 0.0608], ["C", "2i", 0.2998, 0.6398, 0.5306], ["C", "2i", 0.3101, 0.67, 0.7958], ["H", "2i", -0.0064, 0.1647, 0.3464], ["H", "2i", 0.028, 0.3237, 0.7979], ["H", "2i", 0.0755, 0.6076, 0.9084], ["H", "2i", 0.0808, 0.5794, 0.6525], ["H", "2i", 0.1019, 0.1282, 0.1914], ["H", "2i", 0.1082, 0.8998, 0.3592], ["H", "2i", 0.1901, 0.3757, 0.0323], ["H", "2i", 0.1873, 0.3284, 0.5792], ["H", "2i", 0.2046, -0.013, 0.9612], ["H", "2i", 0.215, 0.2614, 0.3271], ["H", "2i", 0.2261, 0.0341, 0.4911], ["H", "2i", 0.2663, 0.6102, 0.3245], ["H", "2i", 0.2906, 0.7961, 0.7867], ["H", "2i", 0.3544, 0.9435, 0.213], ["H", "2i", 0.397, 0.4174, 0.9557], ["H", "2i", 0.3975, 0.3816, 0.6761], ["H", "2i", 0.4298, 0.8927, 0.3734], ["H", "2i", 0.4567, 0.6629, 0.8079], ["H", "2i", 0.4668, 0.084, 0.3338], ["O", "2i", 0.1643, 0.0952, 0.9435], ["O", "2i", 0.2145, 0.5694, 0.415], ["O", "2i", 0.2797, 0.076, 0.733], ["O", "2i", 0.2865, 0.8521, 0.055], ["O", "2i", 0.3173, 0.6297, 0.1721], ["O", "2i", 0.4249, 0.7494, 0.5285], ["N", "2i", 0.3749, 0.9826, 0.32]], "relaxed_in": "r²SCAN+rVV10", "starting_structure": "a measured one from the Crystallography Open Database"}, "ground_state": {"method": "r²SCAN+rVV10", "program": "our DFT code", "energy_above_hull_meV_per_atom": 96, "magnetic_order": "none"}, "run_times": {"this_property": ["Our DFT code, r²SCAN+rVV10 single point with density of states (74 atoms, 36 k-points, 336-point k-mesh for the density of states): 81 s on 16 vCPUs (AMD EPYC)."]}}